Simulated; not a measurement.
{"formula": "Ba3Au8Sn3", "space_group": "C2/m", "property": "Mössbauer parameters", "of": {"nucleus": "197Au"}, "method": {"name": "r²SCAN", "program": "dft", "known_error": "Those of linear gold(I) were 11 to 38% too small, and those of square-planar gold(III) up to 1.9 mm/s off, most of all where the measured one is near zero."}, "notes": ["Spin–orbit coupling is left out, which can move the gradients at and beside Au and Sn. In our tests it moved some heavy elements' by next to nothing, and Bi's in Bi₂Se₃ by over half.", "Where the asymmetry is near 1, the signs and Vzz's axis say little.", "The line was fitted to shifts from −1.47 to +2.45 mm/s, so one outside that range may be further off."], "caution": "The crystal's structure or ground state is in some doubt; see the notes after the results.", "values": {"sites": {"Au1": {"isomer_shift_mm_per_s": null, "quadrupole_splitting_mm_per_s": 3.23, "Vzz_1e21_V_per_m2": 30.2, "asymmetry": 0.21, "Vzz_axis": "at 86° to its shortest bond (to Sn)"}, "Au2": {"isomer_shift_mm_per_s": null, "quadrupole_splitting_mm_per_s": -1.4, "Vzz_1e21_V_per_m2": -11.6, "asymmetry": 0.94, "Vzz_axis": "along b"}, "Au3": {"isomer_shift_mm_per_s": null, "quadrupole_splitting_mm_per_s": 3.63, "Vzz_1e21_V_per_m2": 33.6, "asymmetry": 0.34, "Vzz_axis": "at 80° to its shortest bond (to Sn)"}, "Au4": {"isomer_shift_mm_per_s": null, "quadrupole_splitting_mm_per_s": 1.36, "Vzz_1e21_V_per_m2": 12.8, "asymmetry": 0.16, "Vzz_axis": "along c"}}}, "structure": {"cell": {"a": 17.784, "b": 4.714, "c": 9.966, "beta": 122.1}, "sites": [["Ba", "2a", 0, 0, 0], ["Ba", "4i", 0.2982, 0, 0.3466], ["Au", "4i", 0.1087, 0, 0.3768], ["Au", "4i", 0.1373, 0, 0.8418], ["Au", "4i", 0.3637, 0, 0.7472], ["Au", "4i", 0.4844, 0, 0.2957], ["Sn", "2c", 0, 0, 0.5], ["Sn", "4i", 0.3251, 0, 0.9839]], "relaxed_in": "r²SCAN", "starting_structure": "a calculated one from the Alexandria database"}, "ground_state": {"method": "r²SCAN", "program": "dft", "energy_above_hull_meV_per_atom": 32, "magnetic_order": "none"}, "notes_on_the_results": {"notes": ["The parameters are for atoms at rest. Velocities are for the γ ray of 77.3 keV. The splitting has the sign of eQVzz, for the ground level's tabulated quadrupole moment Q of +547 mb (Stone, IAEA, INDC(NDS)-0833, 2021). A site's number counts its element's sites in the structure's order.", "At Au1 the isomer shift comes out as +4.82 mm/s.", "At Au2 the isomer shift comes out as +3.05 mm/s.", "At Au3 the isomer shift comes out as +4.59 mm/s.", "At Au4 the isomer shift comes out as +1.59 mm/s.", "By Löwdin's projections in the DFT code, Au1's d orbitals hold 9.70 electrons, and dxy + dx²−y² − (dxz + dyz)/2 − dz² is −0.02, with z along the axis of Vzz; Au3's d orbitals hold 9.70 electrons, and dxy + dx²−y² − (dxz + dyz)/2 − dz² is −0.03, with z along the axis of Vzz; Au4's d orbitals hold 9.73 electrons, and dxy + dx²−y² − (dxz + dyz)/2 − dz² is 0.00, with z along the axis of Vzz. These counts move charge from anions to cations, so they compare only between sites with like neighbours, and to about 0.03 electron. A positive imbalance makes Vzz more positive, but uneven p orbitals, which aren't counted, often outweigh it.", "The isomer shift is against a source in Pt, from the density at the nucleus by a straight line that is fitted to the measured shifts of 12 sites. It misses those by nearly a fifth of their range, so the shift isn't given as a value.", "The remaining notes are on the crystal's structure and ground state.", "Learned potentials relaxed some other structures of this formula and put them higher, and DFT didn't calculate them, so one may still be lower."]}, "run_times": {"this_property": ["r²SCAN single point with electric field gradients (14 atoms, 540 k-points): 68 s on 16 vCPUs (Intel Xeon).", "r²SCAN single point with electric field gradients on a coarser k-mesh as a check (14 atoms, 288 k-points): 1.8 min on 4 vCPUs (Intel Xeon).", "r²SCAN single point (14 atoms, 288 k-points): 29 s on 16 vCPUs (Intel Xeon).", "Together these used 33 vCPU-minutes."]}}